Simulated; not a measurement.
{"formula": "Tl2MnSnSe4", "space_group": "I-42m", "property": "relaxed structure and formation energy", "method": {"name": "r²SCAN+rVV10", "program": "our DFT code"}, "notes": ["A learned potential took the relaxation's first steps, and DFT finished it. No distortion of lower symmetry was looked for, except any that an order of spins or orbitals brings, so the crystal may be unstable against one.", "The values with spin–orbit coupling rest on a further run, with no atom moved and the spins started along c. All the others leave it out. In our tests on six compounds, our DFT code and VASP differed by 0.01 eV per atom on average in the coupling's effect on the formation energy.", "The hull is built from a list of measured and predicted phases of these elements, in the same method. Most of those were relaxed by a learned potential and then loosely by DFT, which in a few left the potential's cell as it was.", "In our tests the cohesive energies of 22 transition metals missed by 0.4 eV per atom on average, and a compound carries its elements' errors in proportion.", "Without spin–orbit coupling, which lowers free atoms of Tl, Pb, Bi and Po, the cohesive energy is too high.", "Our list of phases has no other structure of this formula, so none was compared.", "Its gap is called direct or indirect in the zone of the magnetic cell, which is twice as large as the crystal's primitive cell and folds its bands.", "Without a U, the gap in r²SCAN+rVV10 of a compound with moments on an open d shell can be several times too narrow.", "With spin–orbit coupling a gap in r²SCAN+rVV10 is usually too narrow, so it needn't be nearer the real one than the gap without.", "r²SCAN+rVV10 can choose the wrong magnetic order, or give one to a crystal that really has none."], "caution": "Some of these results are doubtful; see the notes after them.", "values": {"formation_energy_eV_per_atom": -0.6, "energy_above_hull_meV_per_atom": 0, "cohesive_energy_eV_per_atom": 3.41, "band_gap_eV": 0.85, "gap_is_direct": true, "least_direct_gap_eV": 0.85, "density_g_per_cm3": 6.85, "volume_Å3_per_atom": 27.23, "magnetic_order": "antiferromagnetic", "kind_of_order_is_decided_in_this_method": true, "net_moment_μB_per_formula_unit": 0.0, "formation_energy_with_spin_orbit_eV_per_atom": -0.562, "band_gap_with_spin_orbit_eV": 0.64, "dimensions_of_bonding": 3, "is_polar": false, "nearest_neighbours_Å": {"Sn–Se": 2.55, "Mn–Se": 2.58, "Tl–Tl": 3.36}, "neighbours": {"Tl": "2 Tl at 3.36 Å and 8 Se (4 at 3.42 and 4 at 3.44 Å) [TlSe₈ square antiprism]", "Mn": "4 Se at 2.58 Å [MnSe₄ tetrahedron, angles 98 to 116°]", "Sn": "4 Se at 2.55 Å [SnSe₄ tetrahedron, angles 99 to 115°]", "Se": "1 Sn at 2.55 Å, 1 Mn at 2.58 Å (Sn–Se–Mn 82°) and 4 Tl (2 at 3.42 and 2 at 3.44 Å)"}, "shortest_distances_of_other_pairs_Å": {"Mn–Sn": 3.36}, "lowest_mixture_of_other_formulas": [{"formula": "Tl2SnSe3", "space_group": "Pnma", "share_of_atoms": 0.75, "formation_energy_eV_per_atom": -0.482, "structure_is_from": "the Materials Project"}, {"formula": "MnSe", "space_group": "P6_3/mmc", "share_of_atoms": 0.25, "formation_energy_eV_per_atom": -0.93, "structure_is_from": "the Materials Project"}], "energy_above_that_mixture_meV_per_atom": -6}, "structure": {"cell": {"a": 8.057, "c": 6.711}, "sites": [["Tl", "4c", 0, 0.5, 0], ["Mn", "2a", 0, 0, 0], ["Sn", "2b", 0, 0, 0.5], ["Se", "8i", 0.1702, 0.1702, 0.253]], "relaxed_in": "r²SCAN+rVV10", "before_relaxation": {"source": "a calculated one, made by putting other elements into a structure from the Materials Project or the Crystallography Open Database and relaxing it with the learned potential PET-OMat", "space_group": "I-42m", "cell": {"a": 8.264, "c": 6.801}, "sites": [["Tl", "4c", 0, 0.5, 0], ["Mn", "2a", 0, 0, 0], ["Sn", "2b", 0, 0, 0.5], ["Se", "8i", 0.1668, 0.1668, 0.251]]}}, "notes_on_the_results": {"notes": ["Through its 8 Se, Tl shares faces with 2 Tl, edges with 4 Tl, 2 Mn and 2 Sn, and corners with 8 Tl, 4 Mn and 4 Sn. Through its 4 Se, Mn shares edges with 4 Tl and 2 Sn, and corners with 8 Tl. Through its 4 Se, Sn shares edges with 4 Tl and 2 Mn, and corners with 8 Tl.", "The formation energy is relative to hcp Tl, antiferromagnetic δ-Mn (lower in r²SCAN+rVV10 than its usual form), grey Sn and trigonal Se.", "The relaxed crystal is itself among the listed phases, one from our own calculations.", "In its magnetic order, a distortion shifts atoms by up to 0.01 Å, which is averaged out in the structure that is given."], "on_the_method": {"known_error": "On compounds with a large volume per atom in our tests, it missed measured formation enthalpies by 0.06 eV per atom and volumes by 1.7% on average. Its competing phases and elements may have used any of our builds. Put on one zero, their energies agreed within 0.13 meV per atom in nine of ten, but about one magnetic run in fifty ended in another state."}}, "run_times": {"relaxation_and_ground_state": ["Our DFT code, r²SCAN+rVV10 single point, 6 runs (spin-polarised): from 11 s (8 atoms, 45 k-points) to 25 s (8 atoms, 6×6×6 k-mesh) on 4 vCPUs (AMD EPYC), summing to 92 s.", "Our DFT code, r²SCAN+rVV10 single point (16 atoms, 32 k-points, spin-polarised, light settings): 11 s on 16 vCPUs (AMD EPYC).", "Our DFT code, r²SCAN+rVV10 relaxation (8 atoms, 45 k-points, spin-polarised, 7 steps): 25 s on 4 vCPUs (AMD EPYC).", "Our DFT code, r²SCAN+rVV10 relaxation, 4 runs (spin-polarised): from 10 s (8 atoms, 192 k-points, 2 steps) to 44 s (16 atoms, 108 k-points, 5 steps) on 16 vCPUs (AMD EPYC), summing to 79 s.", "Our DFT code, r²SCAN+rVV10 single point with band energies, 3 runs (16 atoms, spin-polarised): from 14 s (30 k-points, bands at 11 k-points) to 55 s (108 k-points, bands at 78 k-points) on 16 vCPUs (AMD EPYC), summing to 94 s.", "Our DFT code, r²SCAN+rVV10+SOC single point with band energies, 2 runs (16 atoms, 30 k-points): 42 s (bands at 11 k-points) and 43 s (with a search for the band edges over many further k-points) on 16 vCPUs (AMD EPYC).", "Together these used 80 vCPU-minutes."]}}